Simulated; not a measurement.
{"formula": "MoRu7", "space_group": "P-6m2", "property": "dilute substitutional solute", "of": {"solute": "Mn"}, "method": {"name": "r²SCAN supercell, relaxed in a fixed cell and corrected for its strain", "program": "dft", "known_error": "In pure non-magnetic metals, plain r²SCAN missed 22 measured heats of solution by 0.13 eV on average and up to 0.5, 32 changes of volume by 0.6 Å³ and up to 3.8, with transition metals' the worst, and 18 bindings with a vacancy by 0.07 eV and up to 0.2, and all three heats at saturation were 0.3 to 0.7 eV too high; no compound was checked."}, "notes": ["Those differ slightly, which adds to the error of any difference between the runs, and can by itself fail a check.", "One atom of Mn took the place of one of Ru or Mo in a supercell of 48 atoms that repeats every 9.4 Å, and the atoms were relaxed in the fixed cell. Each of four unlike sites was calculated.", "No site between the atoms was calculated. Each relaxation kept its starting symmetry, so a lower form with less would have been missed. Zero-point motion and the entropy of vibrations are left out.", "An element's sites are numbered in the order in which the structure lists them."], "values": {"replaces": "Ru", "site": ["Ru", "3j", 0.497, 0.503, 0], "heat_of_solution_from_its_element_eV": 0.14, "chemical_potential_of_the_replaced_atom_for_that_heat_from_its_element_eV": -0.02, "heat_of_solution_at_saturation_eV": 0.36, "change_of_volume_Å3_per_solute_atom": -0.2, "solute_moment_μB": 3.2}, "structure": {"cell": {"a": 5.436, "c": 4.293}, "sites": [["Mo", "1a", 0, 0, 0], ["Ru", "1d", "1/3", "2/3", 0.5], ["Ru", "3j", 0.497, 0.503, 0], ["Ru", "3k", 0.8311, 0.1689, 0.5]], "relaxed_in": "r²SCAN", "starting_structure": "an ordered model of a disordered alloy, made by putting other elements into a structure from the Materials Project or the Crystallography Open Database and relaxing it with the learned potential PET-OMat"}, "ground_state": {"method": "r²SCAN", "program": "dft", "energy_above_hull_meV_per_atom": 0, "magnetic_order": "none"}, "notes_on_the_results": {"notes": ["Its heat of solution on Ru2 is 0.14 eV, counted from antiferromagnetic δ-Mn (space group Im-3m, lower in r²SCAN than its usual form). That is for the growth of the host that favours the solute most, with a chemical potential, counted from the element at 0 K, of −0.02 eV for Ru, in equilibrium with solid MoRu₃ from the Materials Project. It would be 0.14 eV on Ru3, 0.25 eV on Ru1 and 0.29 eV on Mo, in the growth that favours each. So those differences aren't site preferences. In a growth in which the host is poorest in Ru, the Mn prefers the site of Ru2 to that of Mo by 0.31 eV. In a growth in which the host is poorest in Mo, the Mn prefers the site of Ru2 to that of Mo by 0.12 eV. At saturation the heat on Ru2 is 0.36 eV, with chemical potentials, counted from the elements at 0 K, of −0.22 eV for Mn and −0.02 eV for Ru, in equilibrium with solid MoRu₃ from the Materials Project and solid MnRu (structure by analogy). That heat depends on how stable solid MnRu really is, for which only a predicted structure was used. The higher that is, the less dissolves.", "Relaxing moves the nearest atoms: 10 Ru by under 0.01 Å on average; 2 Mo by 0.03 Å outwards on average. By the cell's stress and the host's bulk modulus, each atom of Mn would hardly change the crystal's volume, by −0.2 Å³. The Mn has a moment of 3.25 μB. A real solute's may fluctuate or be screened, which this calculation can't show, and its size and heat depend on it. The cell has a net moment of 2.50 μB, along the solute's. The host's largest moments, up to 0.11 μB, are on 2 Ru at 2.7 Å from the solute's site."]}, "run_times": {"this_property": ["Choice of a supercell: 3 s on 16 vCPUs (AMD EPYC).", "r²SCAN single point, 3 runs (8 atoms, 1,296 k-points): 19 to 24 s each on 4 vCPUs, summing to 65 s.", "r²SCAN single point, 7 runs (48 atoms, spin-polarised): from 46 s (3×3×3 k-mesh) to 6.8 min (6×6×6 k-mesh) on 16 vCPUs (AMD EPYC), summing to 21 min.", "r²SCAN relaxation in a fixed cell, 12 runs (48 atoms, 3×3×3 k-mesh): from 28 s (4 steps) to 2.1 min (spin-polarised, 5 steps) on 16 vCPUs (AMD EPYC), summing to 13 min.", "r²SCAN single point (48 atoms, 6×6×6 k-mesh, spin-polarised): 19 min on 16 vCPUs (AMD EPYC).", "Together these used 14 vCPU-hours.", "Its runs, timed or not, include those on the perfect crystal, but not any shared ones behind its elements' energies and its competing phases."]}}